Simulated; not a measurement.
{"formula": "Mg3Rh2Sn2", "space_group": "R-3m", "property": "plasma frequency and Fermi velocity", "method": {"name": "r²SCAN", "program": "The DFT code and BoltzTraP2 26.3.1", "known_error": "In our tests on 28 metals, its plasma frequencies missed the measured ones by 13% in the median and were mostly too high, most of all in the magnets Fe and FeSn, at 1.7 and 2.6 times the measured."}, "notes": ["BoltzTraP2 interpolated the bands from 512 irreducible k-points. The sums over the Fermi surface are at 300 K, without spin–orbit coupling. The plasma frequency is Drude's, unscreened. All electrons are taken to have one mean free path λ, which isn't calculated. Correlations that make electrons heavier are left out."], "values": {"plasma_frequency_eV": 5.5, "rms_fermi_velocity_1e5_m_per_s": 8.14, "resistivity_times_mean_free_path_1e-16_ohm_m2": 13.9, "lowest_plasma_frequency_eV": 2.06, "highest_plasma_frequency_eV": 6.57, "resistivity_times_mean_free_path_along_best_axis_1e-16_ohm_m2": 9.88, "resistivity_times_mean_free_path_along_worst_axis_1e-16_ohm_m2": 75.8}, "structure": {"cell": {"a": 4.574, "c": 21.425}, "sites": [["Mg", "3a", 0, 0, 0], ["Mg", "6c", 0, 0, 0.1367], ["Rh", "6c", 0, 0, 0.264], ["Sn", "6c", 0, 0, 0.4005]], "relaxed_in": "r²SCAN", "starting_structure": "a calculated one from the Alexandria database"}, "ground_state": {"method": "r²SCAN", "program": "dft", "energy_above_hull_meV_per_atom": 6, "magnetic_order": "none"}, "notes_on_the_results": {"notes": ["The plasma frequency is 6.57 eV in the ab plane and 2.06 along c, with a root mean square of 5.50. On their own k-mesh, these sums have 0.32 states per eV and atom at the Fermi level.", "The resistivity times λ is 9.88 × 10⁻¹⁶ Ω m² in the ab plane and 75.8 along c, with a harmonic mean of 13.9."]}, "run_times": {"this_property": ["r²SCAN single point with band energies, 2 runs (7 atoms, 392 k-points): 11 s (bands at 72 k-points) and 19 s (bands at 168 k-points) on 4 vCPUs (AMD EPYC).", "r²SCAN single point with band energies, 3 runs (7 atoms, 392 k-points): from 9 s (bands at 512 k-points) to 12 s (bands at 320 k-points) on 16 vCPUs (AMD EPYC), summing to 31 s.", "BoltzTraP2, band interpolation and Boltzmann transport, 3 runs (7 atoms, 5 bands): from 9 s (168 irreducible k-points) to 13 s (512 irreducible k-points) on 4 vCPUs (AMD EPYC), summing to 33 s.", "Together these used 12 vCPU-minutes."]}}